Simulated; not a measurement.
{"formula": "Mg5ZnN4", "space_group": "Pmmn", "property": "large polarons", "method": {"name": "r²SCAN, by Fröhlich's model and Feynman's solution of it, from the band masses, the Born charges and the vibrations at Γ", "program": "dft", "known_error": "In our tests on six simple semiconductors and halides, the electrons' coupling lay within 20% of the value that follows from measurements in five (listed by Devreese, arXiv:cond-mat/0004497) and was half of it in CuCl (whose measured phonon we took from memory), and holes, edges of d or f bands and compounds of Pb, Bi or Po weren't tested."}, "notes": ["Masses are in electron masses, at the polar phonons' energy from each band edge, and α is the Fröhlich coupling. The model leaves out short-range forces, which can trap a carrier whatever its α.", "Here k is in the reciprocal vectors of the cell that is given.", "The remaining notes are on the crystal's structure and ground state.", "The gap in r²SCAN is typically 20 to 30% too narrow, by our tests."], "caution": "Some of these results are doubtful; see the notes after them.", "structure": {"origin_choice": 2, "cell": {"a": 6.704, "b": 7.053, "c": 5.134}, "sites": [["Mg", "2a", 0.25, 0.25, 0.2218], ["Mg", "8g", 0.0025, 0.0497, 0.7488], ["Zn", "2b", 0.25, 0.75, 0.7751], ["N", "4e", 0.25, 0.0013, 0.0022], ["N", "4f", 0.0007, 0.25, 0.4514]], "relaxed_in": "r²SCAN", "starting_structure": "a calculated one from the Alexandria database"}, "values": {"electron_frohlich_coupling": 0.752, "electron_polaron_binding_meV": 47, "electron_polaron_mass_m_e": 0.21, "hole_frohlich_coupling": 2.44, "hole_polaron_binding_meV": 153, "hole_polaron_mass_m_e": 2.6, "mean_longitudinal_polar_phonon_meV": 61}, "ground_state": {"method": "r²SCAN", "program": "dft", "energy_above_hull_meV_per_atom": 98, "magnetic_order": "none"}, "notes_on_the_results": {"notes": ["ε∞ is 5.29 and ε₀ is 14.0, and 1/ε∞ − 1/ε₀, as a mean over directions, is 0.113. The longitudinal polar modes that screen most lie between 20 and 84 meV. One mean stands for them only roughly.", "Electrons, at Γ: the conductivity mass is 0.19, and α uses ⟨√m⟩² = 0.19. Summed over the polar modes, α is 0.75, and with a mean phonon of 61 meV the length √(ħ/2mω) is 18.2 Å. The polaron is bound by 46.7 meV, and its mass is 0.21.", "Holes, at the zone-boundary point k = (0, 0, 0.5): the conductivity mass is 1.1, and α uses ⟨√m⟩² = 1.9. Summed over the polar modes, α is 2.44, and with a mean phonon of 61 meV the length √(ħ/2mω) is 5.8 Å. That is only a few atomic spacings, so the model's values are rough, and the carrier may well trap itself and hop. The polaron is bound by 153 meV, and its mass is 2.6. With the band's anisotropy, the coupling is taken to add to the polaron's mass as α = 3.76 would in a round band. By direction and band, the masses run from about 0.41 to 11 or more, so one mass stands for them only roughly.", "With so narrow a calculated gap, ε∞ and a light band's mass can be far off, and the polarons' values with them."]}, "run_times": {"this_property": ["r²SCAN DFPT Γ-point phonons, permittivity and Born charges with their ground state (20 atoms, 72 k-points, 288-point k-mesh for the density and further k-points of its own for the field's response): 62 s on 16 vCPUs (AMD EPYC).", "r²SCAN single point with band energies, 2 runs (20 atoms, 48 k-points, bands at 56 k-points): 8 to 10 s each on 16 vCPUs (Intel Xeon).", "r²SCAN single point with band energies (20 atoms, 48 k-points, bands at 5 k-points): 19 s on 4 vCPUs (Intel Xeon).", "Together these used 23 vCPU-minutes."]}}